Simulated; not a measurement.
{"formula": "(NO)(BrF4)", "space_group": "I4cm", "property": "band gap", "method": {"name": "HSE06, without phonons or spin–orbit coupling, but for the values that name the coupling", "program": "dft", "known_error": ""}, "notes": ["Coordinates of k are in the reciprocal axes of the conventional cell."], "values": {"band_gap_eV": 3.33, "gap_type": "direct", "valence_top_at": "zone-boundary point k = (0.5, 0.5, 0)", "conduction_bottom_at": "zone-boundary point k = (0.5, 0.5, 0)", "least_direct_gap_eV": 3.33, "band_gap_with_spin_orbit_eV": 3.34}, "structure": {"cell": {"a": 6.113, "c": 10.697}, "sites": [["N", "4a", 0, 0, 0], ["Br", "4b", 0.5, 0, 0.1771], ["O", "4a", 0, 0, 0.3995], ["F", "8c", 0.1518, 0.6518, 0.3003], ["F", "8c", 0.1623, 0.6623, 0.0482]], "relaxed_in": "r²SCAN+rVV10", "starting_structure": "a calculated one, made by putting other elements into a structure from the Materials Project or the Crystallography Open Database and relaxing it with the learned potential PET-OMat"}, "ground_state": {"method": "r²SCAN+rVV10", "program": "dft", "energy_above_hull_meV_per_atom": 0, "band_gap_eV": 1.94, "magnetic_order": "none"}, "notes_on_the_results": {"notes": ["The gap with spin–orbit coupling is HSE06's, plus the 0.01 eV that the coupling adds to the gap in r²SCAN on this structure."]}, "run_times": {"this_property": ["HSE06 single point with band energies (14 atoms, 75 k-points, bands at 4 k-points): 38 s on 16 vCPUs (AMD EPYC).", "r²SCAN single point, 2 runs (14 atoms): 12 s (75 k-points) and 15 s (200 k-points) on 4 vCPUs (Intel Xeon).", "r²SCAN single point with band energies, 2 runs (14 atoms, 75 k-points): 11 s (bands at 13 k-points) and 19 s (bands at 50 k-points) on 4 vCPUs (Intel Xeon).", "r²SCAN+SOC single point with band energies (14 atoms, 75 k-points, with a search for the band edges over many further k-points): 19 s on 16 vCPUs (Intel Xeon).", "Together these used 19 vCPU-minutes.", "Of these, the runs added for a study of the band edges with spin–orbit coupling (methods run: r²SCAN, r²SCAN+SOC) used 8.9 vCPU-minutes.", "A calculation may also rest on runs that weren't added for it."]}}